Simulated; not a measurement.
{"formula": "Lu2WO6", "space_group": "C2/c", "property": "spin–orbit splittings at the band edges", "method": {"name": "r²SCAN with spin–orbit coupling", "program": "dft", "known_error": "In our tests on 11 semiconductors with no atom heavier than tellurium, r²SCAN's split-off energies were typically 5% under the measured ones (in Carrier and Wei, arXiv:cond-mat/0403409), while its gaps are usually too narrow, and its spin splittings have had only one test against measurement (Sakano et al., arXiv:1205.3005)."}, "notes": ["The bands, and so the gap, were made self-consistent with spin–orbit coupling, with no atom moved.", "The crystal has an inversion, which with time reversal keeps every level twofold, so no band's spins are split.", "r²SCAN puts lutetium's filled 4f level too high, so it may form the valence top here or mix into it, where a real crystal's doesn't.", "Coordinates of k are in the reciprocal axes of the conventional cell.", "The remaining notes are on the crystal's structure and ground state.", "The gap in r²SCAN is typically 20 to 30% too narrow, by our tests."], "caution": "The crystal's structure or ground state is in some doubt; see the notes after the results.", "values": {"r²SCAN_gap_without_the_coupling_eV": 2.73, "r²SCAN_gap_with_the_coupling_eV": 2.64, "valence_top_at": "Γ", "conduction_bottom_at": "near k = (0.49, 0.37, −0.43)", "valence_spin_splitting_meV": 0, "valence_spin_splitting_coefficient_α_eV_Å": 0, "conduction_spin_splitting_meV": 0, "conduction_spin_splitting_coefficient_α_eV_Å": 0}, "structure": {"cell": {"a": 16.077, "b": 10.866, "c": 5.262, "beta": 107.94}, "sites": [["Lu", "4e", 0, 0.1043, 0.25], ["Lu", "4e", 0, 0.6359, 0.25], ["Lu", "8f", 0.1688, 0.1154, 0.8791], ["W", "8f", 0.1541, 0.3562, 0.4334], ["O", "8f", 0.0788, 0.4685, 0.4839], ["O", "8f", 0.0737, 0.2345, 0.5743], ["O", "8f", 0.0913, 0.0193, 0.0785], ["O", "8f", 0.1044, 0.2811, 0.1131], ["O", "8f", 0.237, 0.4508, 0.3608], ["O", "8f", 0.2314, 0.2932, 0.7412]], "relaxed_in": "r²SCAN", "starting_structure": "a calculated one from the Alexandria database"}, "ground_state": {"method": "r²SCAN", "program": "dft", "energy_above_hull_meV_per_atom": 23, "magnetic_order": "none"}, "notes_on_the_results": {"notes": ["Without the coupling, neither edge is a threefold level that lies clear of the other bands, so no split-off energy is given.", "The remaining notes are on the crystal's structure and ground state.", "The crystal lies 23 meV per atom above another structure of this formula, a measured one (COD 7712111) in space group P2/c."]}, "run_times": {"this_property": ["r²SCAN+SOC single point with band energies (36 atoms, 30 k-points, with a search for the band edges over many further k-points): 71 s on 16 vCPUs (AMD EPYC)."]}}